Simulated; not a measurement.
{"formula": "V9O21(PO4)", "space_group": "I-4", "property": "electric field gradients and quadrupole couplings", "method": {"name": "r²SCAN", "program": "dft", "known_error": "In our tests on 74 crystals, 83 quadrupole couplings of various elements lay typically 10% from the measured ones, and within 25% four times in five, though small ones can be far off."}, "notes": ["The gradients are for atoms at rest. Vzz is the tensor's principal value of largest size. A coupling is the size of eQVzz/h, for the isotope's tabulated quadrupole moment Q (Stone, IAEA, INDC(NDS)-0833, 2021). A site's number counts its element's sites in the structure's order."], "values": {"sites": {"V1": {"Vzz_1e21_V_per_m2": -8.52, "asymmetry": 0.0, "Vzz_axis": "along c (towards a neighbouring O)", "isotope": "51V", "quadrupole_coupling_size_MHz": 10.7, "highest_NQR_line_MHz": 2.3}, "V2": {"Vzz_1e21_V_per_m2": 3.28, "asymmetry": 0.31, "Vzz_axis": "at right angles to c", "isotope": "51V", "quadrupole_coupling_size_MHz": 4.13, "highest_NQR_line_MHz": 0.876}, "V3": {"Vzz_1e21_V_per_m2": 4.66, "asymmetry": 0.67, "Vzz_axis": "at 85° to its shortest bond (to O)", "isotope": "51V", "quadrupole_coupling_size_MHz": 5.86, "highest_NQR_line_MHz": 1.2}, "P": {"Vzz_1e21_V_per_m2": 2.25, "asymmetry": 0.0}, "O1": {"Vzz_1e21_V_per_m2": 0.38, "asymmetry": 0.0, "isotope": "17O", "quadrupole_coupling_size_MHz": 0.238, "highest_NQR_line_MHz": 0.071}, "O2": {"Vzz_1e21_V_per_m2": 1.19, "asymmetry": 0.43, "isotope": "17O", "quadrupole_coupling_size_MHz": 0.738, "highest_NQR_line_MHz": 0.214}, "O3": {"Vzz_1e21_V_per_m2": 10.1, "asymmetry": 0.3, "isotope": "17O", "quadrupole_coupling_size_MHz": 6.28, "highest_NQR_line_MHz": 1.85}, "O4": {"Vzz_1e21_V_per_m2": 3.49, "asymmetry": 0.67, "isotope": "17O", "quadrupole_coupling_size_MHz": 2.16, "highest_NQR_line_MHz": 0.604}, "O5": {"Vzz_1e21_V_per_m2": 6.64, "asymmetry": 0.46, "isotope": "17O", "quadrupole_coupling_size_MHz": 4.11, "highest_NQR_line_MHz": 1.19}, "O6": {"Vzz_1e21_V_per_m2": 3.6, "asymmetry": 0.22, "isotope": "17O", "quadrupole_coupling_size_MHz": 2.23, "highest_NQR_line_MHz": 0.662}, "O7": {"Vzz_1e21_V_per_m2": 3.27, "asymmetry": 0.17, "isotope": "17O", "quadrupole_coupling_size_MHz": 2.02, "highest_NQR_line_MHz": 0.604}}}, "structure": {"cell": {"a": 14.941, "c": 3.56}, "sites": [["V", "2a", 0, 0, 0], ["V", "8g", 0.1138, 0.2119, 0.9853], ["V", "8g", 0.1138, 0.6663, 0.9817], ["P", "2c", 0, 0.5, 0.25], ["O", "2b", 0, 0, 0.5], ["O", "8g", 0.0192, 0.7156, 0.9837], ["O", "8g", 0.0476, 0.427, 0.478], ["O", "8g", 0.0536, 0.1149, 0.993], ["O", "8g", 0.1071, 0.2473, 0.4876], ["O", "8g", 0.1474, 0.6567, 0.5102], ["O", "8g", 0.1766, 0.782, 0.0184]], "relaxed_in": "r²SCAN", "starting_structure": "a calculated one from the Materials Project"}, "ground_state": {"method": "r²SCAN", "program": "dft", "energy_above_hull_meV_per_atom": 57, "magnetic_order": "none"}, "notes_on_the_results": {"notes": ["By Löwdin's projections, V1's d orbitals hold 3.11 electrons, and dxy + dx²−y² − (dxz + dyz)/2 − dz² is −0.09, with z along the axis of Vzz; V2's d orbitals hold 3.18 electrons, and dxy + dx²−y² − (dxz + dyz)/2 − dz² is +0.04, with z along the axis of Vzz; V3's d orbitals hold 3.17 electrons, and dxy + dx²−y² − (dxz + dyz)/2 − dz² is +0.17, with z along the axis of Vzz. These counts move charge from anions to cations, so they compare only between sites with like neighbours, and to about 0.03 electron. A positive imbalance makes Vzz more positive, but uneven p orbitals, which aren't counted, often outweigh it.", "The remaining notes are on the crystal's structure and ground state.", "At its size, the gap in r²SCAN is typically 20 to 40% too narrow, by our tests, and can be under half the real one."]}, "run_times": {"this_property": ["r²SCAN single point with electric field gradients (35 atoms, 96 k-points): 22 s on 16 vCPUs (AMD EPYC).", "r²SCAN single point (35 atoms, 96 k-points): 30 s on 16 vCPUs (AMD EPYC).", "Together these used 14 vCPU-minutes."]}}